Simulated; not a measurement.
{"formula": "Ba8IrPt3", "space_group": "R-3m", "property": "Mössbauer parameters", "of": {"nucleus": "193Ir"}, "method": {"name": "r²SCAN+rVV10", "program": "dft", "known_error": "These runs use's own PAW data, which differ from the ground state's."}, "notes": ["Spin–orbit coupling is left out, which can move the gradients at and beside Ir and Pt. In our tests it moved some heavy elements' by next to nothing, and Bi's in Bi₂Se₃ by over half."], "structure": {"cell": {"a": 9.096, "c": 21.957}, "sites": [["Ba", "6c", 0, 0, 0.2589], ["Ba", "18h", 0.1622, 0.8378, 0.0748], ["Ir", "3a", 0, 0, 0], ["Pt", "9e", 0.5, 0, 0]], "relaxed_in": "r²SCAN+rVV10", "starting_structure": "a calculated one from the Alexandria database"}, "values": {"sites": {"Ir": {"isomer_shift_mm_per_s": 3.08, "quadrupole_splitting_mm_per_s": -0.41, "Vzz_1e21_V_per_m2": -2.63, "asymmetry": 0, "Vzz_axis": "along c"}}}, "ground_state": {"method": "r²SCAN+rVV10", "program": "dft", "energy_above_hull_meV_per_atom": 21, "magnetic_order": "none"}, "notes_on_the_results": {"notes": ["The parameters are for atoms at rest. Velocities are for the γ ray of 73 keV. The splitting has the sign of eQVzz, for the ground level's tabulated quadrupole moment Q of +751 mb (Stone, IAEA, INDC(NDS)-0833, 2021).", "At Ir, a coarser mesh of k-points changes the quadrupole splitting by 0.04 mm/s.", "By Löwdin's projections in the DFT code, Ir's d orbitals hold 8.37 electrons, and dxy + dx²−y² − (dxz + dyz)/2 − dz² is −0.01, with z along the axis of Vzz. These counts move charge from anions to cations, so they compare only between sites with like neighbours, and to about 0.03 electron. A positive imbalance makes Vzz more positive, but uneven p orbitals, which aren't counted, often outweigh it.", "The isomer shift is against Ir metal, from the density at the nucleus by a straight line that is fitted to the measured shifts of 7 sites. So few sites make the known error itself unsure, and five of them are complex ions, which we calculated in salts of our own choice."]}, "run_times": {"this_property": ["r²SCAN+rVV10 single point with electric field gradients (12 atoms, 7×7×7 k-mesh): 78 s on 4 vCPUs (Intel Xeon).", "r²SCAN+rVV10 single point with electric field gradients on a coarser k-mesh as a check (12 atoms, 6×6×6 k-mesh): 36 s on 4 vCPUs (Intel Xeon).", "r²SCAN+rVV10 single point (12 atoms, 6×6×6 k-mesh): 23 s on 16 vCPUs (AMD EPYC).", "Together these used 14 vCPU-minutes."]}}